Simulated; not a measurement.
{"formula": "Sr6AgAu5", "space_group": "Cmmm", "property": "orbital make-up of the electronic states", "method": {"name": "r²SCAN, with Löwdin's projections of the states", "program": "our DFT code", "known_error": "In our tests on 61 crystals, our DFT code and VASP agreed within 0.05 eV on a centre and 1 point on a share nine times in ten, but another choice of orbitals often changes a share by 10 to 60% of itself, and typically moves a centre by 0.1 eV, or by 0.3 for an early metal's d and 0.7 for a metal's p."}, "notes": ["Our DFT code projects the states on free atoms' orbitals, made orthogonal by Löwdin's method, and our own script averages over energy, so counts and shares are approximate.", "A shell's centre is the mean energy of the middle 80% of its filled states, over all its element's atoms, and its marks are the means around their 10% and 90% points. Its count includes its share of the bonds, so a formally empty shell has one too.", "Energies are from the Fermi level, and states are counted down to −12 eV. A shell may have gaps between its marks, so its centre is a mean and needn't be a level. Weight in a distant band can pull a mark far out, and the centre too.", "Densities of states are of both spins, and are converged to about 5%, except beside narrow peaks and in dips. Those at the Fermi level are averaged over about 0.1 eV, so beside a steep edge they take in its tail.", "The rest of the states lies in shells that aren't named, such as most elements' outer s, or in no orbital, as between the atoms. Most metals' empty p shells aren't projected on, so their neighbours' counts and shares take in part of that weight.", "The empty d shell of Sr is projected on for the shares, and not for the counts.", "The d shell of Sr is wide enough to take in part of the neighbours' states, so its weight at the Fermi level can be too high.", "These states are calculated without spin–orbit coupling, which would split Au 5d."], "values": {"filled_shells": {"Ag 4d": {"electrons_per_atom": 9.9, "centre_eV": -5.06, "lower_mark_eV": -5.3, "upper_mark_eV": -4.6}, "Au 5d": {"electrons_per_atom": 9.9, "centre_eV": -4.61, "lower_mark_eV": -5.0, "upper_mark_eV": -4.2}}, "states_at_the_fermi_level_per_eV_per_atom": 0.72, "mean_states_per_eV_per_atom_in_ranges_from_the_fermi_level": {"−1.5 to 0 eV": 0.32, "−0.3 to 0 eV": 0.67, "0 to 0.3 eV": 0.75, "0 to 1.5 eV": 0.6}, "shares_at_the_fermi_level_percent": {"Sr 4d": 63, "Au 5d": 3, "the rest": 33}, "states_at_the_fermi_level_per_eV_per_atom_of_its_element": {"Sr 4d": 0.91, "Ag 4d": 0.033, "Au 5d": 0.052}}, "structure": {"cell": {"a": 5.407, "b": 16.248, "c": 7.612}, "sites": [["Sr", "4k", 0, 0, 0.2552], ["Sr", "8n", 0, 0.3312, 0.2515], ["Ag", "2b", 0.5, 0, 0], ["Au", "2c", 0.5, 0, 0.5], ["Au", "4i", 0, 0.1616, 0], ["Au", "4j", 0, 0.1668, 0.5]], "relaxed_in": "r²SCAN", "starting_structure": "a calculated one from the Alexandria database"}, "ground_state": {"method": "r²SCAN", "program": "our DFT code", "energy_above_hull_meV_per_atom": 59, "magnetic_order": "none"}, "notes_on_the_results": {"notes": ["Within 1.5 eV of the Fermi level the density of states, per eV and atom and averaged over about 0.1 eV, is highest (0.77) at +0.20 eV. Within 1.5 eV of the Fermi level it is lowest (0.10) at the lower end of that range."]}, "run_times": {"this_property": ["Our DFT code, r²SCAN single point with density of states, 2 runs (12 atoms, 245 k-points, 1,521-point k-mesh for the density of states): 79 to 87 s each on 16 vCPUs (Intel Xeon).", "Of these, the runs added for the analysis of the shells (methods run: r²SCAN) used 21 vCPU-minutes.", "Of these, the runs added for the analysis of the Fermi level (methods run: r²SCAN) used 23 vCPU-minutes.", "A calculation may also rest on runs that weren't added for it."]}}